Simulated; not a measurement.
{"formula": "RbPbZnBr5", "space_group": "C2/c", "property": "electric field gradients and quadrupole couplings", "method": {"name": "r²SCAN+rVV10", "program": "dft", "known_error": "In our tests on 74 crystals, 83 quadrupole couplings of various elements lay typically 10% from the measured ones, and within 25% four times in five, though small ones can be far off."}, "notes": ["The gradients are for atoms at rest. Vzz is the tensor's principal value of largest size. A coupling is the size of eQVzz/h, for the isotope's tabulated quadrupole moment Q (Stone, IAEA, INDC(NDS)-0833, 2021). A site's number counts its element's sites in the structure's order.", "Spin–orbit coupling is left out, which can move the gradients at and beside Pb. In our tests it moved some heavy elements' by next to nothing, and Bi's in Bi₂Se₃ by over half.", "We haven't compared a gradient at Pb with measurement, so the known error doesn't cover it.", "The remaining notes are on the crystal's structure and ground state.", "Without spin–orbit coupling, the gap in r²SCAN+rVV10 of a halide of Tl or Pb is typically about 10% too narrow.", "With spin–orbit coupling a gap in r²SCAN+rVV10 is usually too narrow, so it needn't be nearer the real one than the gap without."], "caution": "Some of these results are doubtful; see the notes after them.", "structure": {"cell": {"a": 9.516, "b": 12.851, "c": 10.247, "beta": 114.15}, "sites": [["Rb", "4e", 0, 0.3613, 0.25], ["Pb", "4a", 0, 0, 0], ["Zn", "4e", 0, 0.6864, 0.25], ["Br", "4e", 0, 0.1052, 0.25], ["Br", "8f", 0.127, 0.2122, 0.633], ["Br", "8f", 0.1734, 0.422, 0.9443]], "relaxed_in": "r²SCAN+rVV10", "starting_structure": "a calculated one from the Alexandria database"}, "values": {"sites": {"Rb": {"Vzz_1e21_V_per_m2": 3.92, "asymmetry": 0.57, "isotope": "87Rb", "quadrupole_coupling_size_MHz": 12.6, "highest_NQR_line_MHz": 6.66}, "Pb": {"Vzz_1e21_V_per_m2": -22.1, "asymmetry": 0.19}, "Zn": {"Vzz_1e21_V_per_m2": -1.27, "asymmetry": 0.45, "isotope": "67Zn", "quadrupole_coupling_size_MHz": 3.76, "highest_NQR_line_MHz": 1.09}, "Br1": {"Vzz_1e21_V_per_m2": 13.2, "asymmetry": 0.81, "Vzz_axis": "along c", "isotope": "79Br", "quadrupole_coupling_size_MHz": 98.8, "highest_NQR_line_MHz": 54.5}, "Br2": {"Vzz_1e21_V_per_m2": 22.7, "asymmetry": 0.49, "Vzz_axis": "at 12° to its shortest bond (to Zn)", "isotope": "79Br", "quadrupole_coupling_size_MHz": 169, "highest_NQR_line_MHz": 88.0}, "Br3": {"Vzz_1e21_V_per_m2": 22.7, "asymmetry": 0.39, "Vzz_axis": "towards a neighbouring Zn", "isotope": "79Br", "quadrupole_coupling_size_MHz": 169, "highest_NQR_line_MHz": 86.8}}}, "ground_state": {"method": "r²SCAN+rVV10", "program": "dft", "energy_above_hull_meV_per_atom": 48, "magnetic_order": "none"}, "notes_on_the_results": {"notes": ["By Löwdin's projections, Br1's p orbital along the axis of Vzz holds 1.70 electrons, and the two across it 1.89 each on average; Br2's p orbital along the axis of Vzz holds 1.76 electrons, and the two across it 1.91 each on average; Br3's p orbital along the axis of Vzz holds 1.75 electrons, and the two across it 1.92 each on average. These counts move charge from anions to cations, so they compare only between sites with like neighbours, and to about 0.03 electron. In our tests an imbalance of under 0.2 electron followed the gradient poorly.", "Where the asymmetry is near 1, Vzz's sign and axis say little."]}, "run_times": {"this_property": ["r²SCAN+rVV10 single point with electric field gradients (16 atoms, 84 k-points): 15 s on 16 vCPUs (Intel Xeon).", "r²SCAN+rVV10 single point (16 atoms, 84 k-points): 29 s on 16 vCPUs (Intel Xeon).", "Together these used 12 vCPU-minutes."]}}